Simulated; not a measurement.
{"reaction": "AlF3(AsH3) → AlF3 + AsH3", "what": "Loss of AsH3 from (arsine)trifluoroaluminium as a neutral molecule, in the gas", "ligands": {"AsH3": "arsine"}, "about": "Each species is calculated as one uncharged molecule in vacuum, in its lowest form found, whatever its form in a real solid, liquid or vapour. Molecules are chosen to fill series, and some have never been made.", "series": ["Loss of AsH3 from MF3(AsH3) as a neutral molecule, in the gas", "Loss of L from AlF3L as a neutral molecule, in the gas", "Loss of AsH3 from Al(AsH3)Z3 as a neutral molecule, in the gas"], "method": {"program": "The DFT code, in Gaussian basis sets, with all electrons and scalar relativity (X2C).", "structures": "Shapes, conformers and spins were searched with the learned potential OrbMol-v2. The lowest few of each spin were then relaxed in PBE0-D3(BJ), which also gave the harmonic vibrations. That used x2c-TZVPPall on C and H, and the energies' basis on other atoms.", "energies": "Single points on those structures, each with a search for lower electronic states, in x2c-TZVPPall (quadruple zeta from K on) with added diffuse functions, and with no counterpoise correction. Open shells are unrestricted, and so is a singlet where that lowers it. Each species has the spin that is lowest in ωB97M-V, which is the main method. ωB97M(2) is a double hybrid.", "CCSD(T)": "On restricted Hartree–Fock orbitals, in x2c-TZVPPall, plus MP2's change on going to x2c-QZVPPall with added diffuse functions. Hf to Hg instead have cc-pwCVTZ-PP and cc-pwCVQZ-PP, with core potentials. The valence is correlated, with any shells just under it, and the rest is frozen. It isn't extrapolated to a complete basis.", "thermal_terms": "An ideal gas at 1 bar, of rigid rotors with PBE0-D3(BJ)'s unscaled harmonic vibrations. The entropy of modes under about 100 cm⁻¹ is damped by Grimme's formula. Only one conformer counts, so entropies and free energies of floppy molecules are rough. All the methods share these terms, and the spin–orbit shift.", "charges_and_bond_orders": "Intrinsic charges and spin populations come from the DFT code's own form of intrinsic atomic orbitals, and bond orders are Wiberg–Mayer indices in similar orbitals.", "spin_orbit_coupling": "Only degenerate radicals' first-order lowering is counted, from their PBE0 orbitals, or for a free atom from the DFT code's built-in PBE atom."}, "check_against_measurements": "On 25 measured binding enthalpies of neutral ligands (mostly CO on transition metals, and amines and ethers on group 13), ωB97M-V is off by a mean of 13 kJ/mol (12%), and misses the marks that were set beforehand. Its changes between like molecules are 52% off, and 23 of the 27 clear ones have the right sign. The other methods' mean errors are PBE0-D3(BJ) 14% (a miss), r²SCAN-D4 17% (a miss), ωB97M(2) 27% (a miss), CCSD(T) 9.9% on 18. CCSD(T)'s leaves out 2 cases with a free Cu atom or opposed spins, withheld by a rule made after this check showed that such values can be far off.", "check_of_the_search": "Of 139 random reactions that were searched again, with 2.5 times the effort and other random starts, 0 of 263 species and 2 of 32 saddles came out over 4 kJ/mol lower. The largest fall in a barrier was 41 kJ/mol (13%). The reaction enthalpies moved by a mean of 0.1 kJ/mol (0.04%). That leaves out 1 whose repeat hadn't ended.", "products_less_reactants": {"enthalpy_at_298_K_kJ_per_mol": {"ωB97M-V": 65.2, "PBE0-D3(BJ)": 72.0, "r²SCAN-D4": 69.5, "ωB97M(2)": 66.9, "CCSD(T)": 63.4}, "agreement": "The 5 values agree on its sign. They span 9 kJ/mol, or 13% of ωB97M-V's.", "its_parts_kJ_per_mol": {"ωB97M-V electronic energy": 72.3, "spin–orbit shift": 0.0, "PBE0-D3(BJ) zero-point energy": -7.2, "heating to 298 K": 0.1}, "PBE0-D3(BJ)_entropy_at_298_K_J_per_mol_K": 131, "ωB97M-V_Gibbs_energy_at_1_bar_kJ_per_mol": {"298 K": 26, "500 K": -2, "700 K": -29}, "D3(BJ)_dispersion's_part_of_PBE0's_value_kJ_per_mol": 6.8}, "the_broken_bond_in_PBE0-D3(BJ)": {"ligand": "AsH3", "distances_Å": {"Al–As": 2.586}, "bond_order": 0.48, "relaxed_force_constant_N_per_m": 64, "ligand's_intrinsic_charge_e": 0.31, "ligand's_Bader_charge_e": 0.08, "electronic_energy_to_part_the_unrelaxed_fragments_kJ_per_mol": 106, "their_relaxation_afterwards_kJ_per_mol": {"the rest": -19, "the ligand": -8}}, "ceilings_on_the_rate": {"method": "A rough ceiling, as no path was searched: the equilibrium constant, times the rate at which the two products would rejoin if every collision of hard spheres 5 Å across did so, and at most kT/h. A barrier to rejoining, a change of spin or the need to line up makes the real rate lower, perhaps by powers of ten. It's the forward rate alone, in the high-pressure limit, so a small molecule at a reactor's pressure can be far slower, and a surface far faster. The rates aren't checked against measurements, and an error of 10 kJ/mol changes one 8-fold at 300 °C. The methods share their entropies, whose error can be tenfold too, and isn't in the spread.", "200 °C": {"log10_of_the_rate_per_s": {"ωB97M-V": 9.6, "PBE0-D3(BJ)": 8.8, "r²SCAN-D4": 9.1, "ωB97M(2)": 9.4, "CCSD(T)": 9.8}, "spread_across_methods_in_powers_of_ten": 1.0, "in_ωB97M-V": {"set_by": "the products' parting", "ΔH_kJ_per_mol": 63, "log10_of_the_prefactor_of_exp(−ΔH/RT)_per_s": 16.5}}, "300 °C": {"log10_of_the_rate_per_s": {"ωB97M-V": 10.8, "PBE0-D3(BJ)": 10.2, "r²SCAN-D4": 10.4, "ωB97M(2)": 10.7, "CCSD(T)": 11.0}, "spread_across_methods_in_powers_of_ten": 0.8, "in_ωB97M-V": {"set_by": "the products' parting", "ΔH_kJ_per_mol": 61, "log10_of_the_prefactor_of_exp(−ΔH/RT)_per_s": 16.4}}, "400 °C": {"log10_of_the_rate_per_s": {"ωB97M-V": 11.7, "PBE0-D3(BJ)": 11.1, "r²SCAN-D4": 11.3, "ωB97M(2)": 11.5, "CCSD(T)": 11.8}, "spread_across_methods_in_powers_of_ten": 0.7, "in_ωB97M-V": {"set_by": "the products' parting", "ΔH_kJ_per_mol": 59, "log10_of_the_prefactor_of_exp(−ΔH/RT)_per_s": 16.3}}}, "species": [{"species": "AlF3(AsH3)", "name": "(arsine)trifluoroaluminium", "formula": "H3AlAsF3", "spin": "singlet", "starts_relaxed": {"by the learned potential": 32, "by DFT, until clearly higher": 4}, "in_PBE0-D3(BJ)": {"bonds_to_the_centre": [{"ligand": "F", "count": 3, "distances_Å": {"Al–F": 1.65}, "bond_order": 0.61, "relaxed_force_constant_N_per_m": 442, "ligand's_intrinsic_charge_e": -0.62}, {"ligand": "AsH3", "count": 1, "distances_Å": {"Al–As": 2.586}, "bond_order": 0.48, "relaxed_force_constant_N_per_m": 64, "ligand's_intrinsic_charge_e": 0.31}], "angles_degrees": {"As–Al–F": [98, 99], "F–Al–F": [118]}, "centre's_charge_e": {"intrinsic": 1.55, "Bader": 2.54}, "dipole_moment_D": 5.33, "highest_filled_level_eV": -9.74, "orbital_gap_eV": 8.63, "zero_point_energy_kJ_per_mol": 84.8, "entropy_at_298_K_J_per_mol_K": 370, "strongest_harmonic_infrared_bands_[cm⁻¹,km/mol]": [[231, 35], [330, 257], [664, 58], [894, 296], [2316, 43]], "atoms_Å": "Al 0.000 0.000 0.000; F 1.063 -0.648 -1.083; F -1.360 0.721 -0.593; F -0.085 -0.687 1.498; As 1.339 2.120 0.631; H 1.728 3.087 -0.445; H 2.680 1.955 1.279; H 0.739 3.092 1.600"}}, {"species": "AlF3", "name": "aluminium trifluoride", "formula": "AlF3", "spin": "singlet", "starts_relaxed": {"by the learned potential": 16, "by DFT, until clearly higher": 3}, "in_PBE0-D3(BJ)": {"bonds_to_the_centre": [{"ligand": "F", "count": 3, "distances_Å": {"Al–F": 1.629}, "bond_order": 0.67, "relaxed_force_constant_N_per_m": 509, "ligand's_intrinsic_charge_e": -0.6}], "angles_degrees": {"F–Al–F": [120]}, "centre's_charge_e": {"intrinsic": 1.81, "Bader": 2.57}, "dipole_moment_D": 0.0, "highest_filled_level_eV": -11.77, "orbital_gap_eV": 10.07, "zero_point_energy_kJ_per_mol": 20.3, "entropy_at_298_K_J_per_mol_K": 278, "strongest_harmonic_infrared_bands_[cm⁻¹,km/mol]": [[246, 67], [298, 140], [957, 382]], "atoms_Å": "Al 0.000 0.000 0.000; F 0.322 0.973 -1.266; F 1.155 -0.307 1.106; F -1.477 -0.667 0.160"}}, {"species": "AsH3", "name": "arsine", "formula": "H3As", "smiles": "[AsH3]", "spin": "singlet"}], "run_times": ["search over shapes, conformers and spins, with the learned potential OrbMol-v2, 3 runs (4 to 8 atoms): 17 to 37 s each on 4 vCPUs (AMD EPYC).", "PBE0-D3(BJ) relaxations and vibrations, in the DFT code, 3 runs (4 to 8 atoms): 25 to 234 s each on 4 vCPUs (AMD EPYC).", "single points in four functionals, with PBE0's charges and bond orders, in the DFT code, 3 runs (4 to 8 atoms): 11 to 53 s each on 4 vCPUs (AMD EPYC).", "CCSD(T) in a triple-zeta basis, and MP2 in a quadruple-zeta one, in the DFT code (8 atoms): 48 s on 8 vCPUs (AMD EPYC).", "CCSD(T) in a triple-zeta basis, and MP2 in a quadruple-zeta one, in the DFT code, 2 runs (4 atoms): 5 to 7 s each on 4 vCPUs (AMD EPYC).", "PBE0-D3(BJ) single points of the two unrelaxed fragments, in the DFT code (4 atoms): 7 s on 4 vCPUs (AMD EPYC)."]}